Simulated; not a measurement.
{"formula": "Sr2MgBiSb", "space_group": "Cmc2_1", "property": "point defect", "of": {"defect": "Sb vacancy"}, "method": {"name": "HSE06 supercell at one k-point, with the atoms held where r²SCAN+rVV10 left them after a search in PBEsol, and corrected for its size", "program": "VASP 6.6.1, with our DFT code for the band gap and the permittivities, and pydefect 0.10.1 for the correction", "known_error": "Seven anion vacancies' levels were 0.5 eV from measured ones on average."}, "notes": ["Charges from +3 to −1 were calculated, in a supercell of 50 atoms whose images lie 12.2 Å apart. There, at one mean-value k-point, away from Γ, VASP relaxed eleven defect structures with PBEsol, and then, with r²SCAN+rVV10, the best at each charge that the defect held. A relaxation stops, often at its first step in the second functional, once it is predicted to gain under 4 meV more in the first or 8 meV in the second, and that gain is counted. One that runs out of steps may have up to 50 meV left. The size correction (after Kumagai and Oba) uses a static permittivity of 14.9 to 15.8 by axis.", "A shallow level's depth isn't the hybrid's own, since the model takes its mass and permittivity from the study in r²SCAN.", "The remaining notes are on the crystal's structure and ground state.", "Without spin–orbit coupling, the gap in r²SCAN+rVV10 of a compound of Pb, Bi or Po can be far wider than the real one, as it is in PbTe and Bi₂Te₃.", "With spin–orbit coupling a gap in r²SCAN+rVV10 is usually too narrow, so it needn't be nearer the real one than the gap without."], "caution": "Some of these results are doubtful; see the notes after them.", "values": {"host_band_gap_eV": 1.18, "stable_charges": [2, 1, 0], "transition_levels": [{"charges": "+2/+1", "above_valence_band_eV": 0.35, "below_conduction_band_eV": 0.83}, {"charges": "+1/0", "above_valence_band_eV": 1.16, "below_conduction_band_eV": 0.02, "kind": "shallow donor"}]}, "structure": {"cell": {"a": 4.822, "b": 18.128, "c": 7.845}, "sites": [["Sr", "4a", 0, 0.0262, 0], ["Sr", "4a", 0, 0.1993, 0.3149], ["Mg", "4a", 0, 0.4051, 0.1557], ["Bi", "4a", 0, 0.173, 0.7501], ["Sb", "4a", 0, 0.4371, 0.7875]], "relaxed_in": "r²SCAN+rVV10", "starting_structure": "a calculated one from the Open Quantum Materials Database"}, "ground_state": {"method": "r²SCAN+rVV10", "program": "our DFT code", "energy_above_hull_meV_per_atom": 0, "magnetic_order": "none"}, "notes_on_the_results": {"notes": ["VASP then ran HSE06 on five of the defect's structures and on the perfect cell, with the atoms held. Those are the states that were stable in r²SCAN or might become so, and the hybrid hasn't tested any other charge. The valence-band top is the perfect cell's highest level, moved by r²SCAN's step from its k-point to the true top, and the gap of 1.2 eV is HSE06's by our DFT code. These values leave out spin–orbit coupling, which narrows the ground state's gap by 0.34 eV.", "As the Fermi level rises through the gap, the defect's charge goes from +2 to +1, then 0. (+2/+1) lies 0.35 eV above the valence-band top and 0.83 eV below the conduction-band bottom. (+1/0) is shallow: no deeper state of its electron was found, and a hydrogen-like model with a calculated band mass of 0.3 free-electron masses binds it by roughly 0.017 eV. No negative state was found to be stable in the gap (though the crossing (+1/−1) lies only 0.12 eV inside the conduction band).", "Counting from the valence-band top, the study from r²SCAN+rVV10's energies, in the same gap, has (+2/+1) at 0.32 eV; (+1/0) at 1.08 eV.", "At a charge of +2, with one unpaired electron, its 2 nearest Mg (at first 2.95 to 3.04 Å away) move about 0.35 Å outwards, and its 6 nearest Sr (at first 3.35 to 3.46 Å away) move about 0.05 Å outwards. At a charge of +1, its 2 nearest Mg (at first 2.95 to 3.04 Å away) move about 0.05 Å inwards, and its 6 nearest Sr (at first 3.35 to 3.46 Å away) move about 0.05 Å outwards.", "No search was made for a distortion that traps its electron on the host's atoms, and one so light is taken to stay free."]}, "run_times": {"this_property": ["Our DFT code, r²SCAN single point, 2 runs (10 atoms): 14 s (36 k-points) and 28 s (144 k-points) on 4 vCPUs (AMD EPYC).", "Our DFT code, r²SCAN single point with band energies, 2 runs (10 atoms, 36 k-points): 17 s (bands at 17 k-points) and 34 s (bands at 62 k-points) on 4 vCPUs (AMD EPYC).", "Our DFT code, HSE06 single point with band energies (10 atoms, 48 k-points, bands at 1 k-point): 2.0 min on 16 vCPUs (AMD EPYC).", "Our DFT code, r²SCAN single point with band energies (10 atoms, 48 k-points, bands at 4 k-points): 8 s on 4 vCPUs (AMD EPYC).", "Our DFT code, r²SCAN DFPT Γ-point phonons, permittivity and Born charges with their ground state (10 atoms, 80 k-points, 270-point k-mesh for the density and further k-points of its own for the field's response): 1.7 min on 16 vCPUs (AMD EPYC).", "pydefect, finite-size charge corrections, 16 runs: 2 to 3 s each on 4 vCPUs, summing to 41 s.", "Its runs, timed or not, include those on the perfect crystal, and the semilocal search for the defect's structures."]}}